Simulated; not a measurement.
{"formula": "PtC10N2H8Cl2F2", "space_group": "P-1", "property": "spin–orbit splittings at the band edges", "method": {"name": "r²SCAN with spin–orbit coupling", "program": "dft", "known_error": "In our tests on 11 semiconductors with no atom heavier than tellurium, r²SCAN's split-off energies were typically 5% under the measured ones (in Carrier and Wei, arXiv:cond-mat/0403409), while its gaps are usually too narrow, and its spin splittings have had only one test against measurement (Sakano et al., arXiv:1205.3005)."}, "notes": ["The bands, and so the gap, were made self-consistent with spin–orbit coupling, with no atom moved.", "The crystal has an inversion, which with time reversal keeps every level twofold, so no band's spins are split.", "Coordinates of k are in the reciprocal axes of the conventional cell.", "The remaining notes are on the crystal's structure and ground state.", "In a crystal of molecules, the gap in r²SCAN+rVV10 was typically 35 to 45% narrower than by G₀W₀ in our tests.", "With spin–orbit coupling a gap in r²SCAN+rVV10 is usually too narrow, so it needn't be nearer the real one than the gap without."], "structure": {"cell": {"a": 6.728, "b": 7.017, "c": 7.482, "alpha": 64.28, "beta": 63.52, "gamma": 80.8}, "sites": [["N", "2i", 0.1532, 0.2441, 0.7114], ["H", "2i", 0.0043, 0.4656, 0.8398], ["H", "2i", 0.1833, 0.7739, 0.4868], ["H", "2i", 0.3134, 0.0448, 0.5545], ["H", "2i", 0.4565, 0.7116, 0.1545], ["Pt", "1a", 0, 0, 0], ["C", "2i", 0.1183, 0.4446, 0.6931], ["C", "2i", 0.2219, 0.6152, 0.4957], ["C", "2i", 0.2933, 0.2076, 0.5349], ["C", "2i", 0.3698, 0.5823, 0.3113], ["C", "2i", 0.4047, 0.3742, 0.3371], ["Cl", "2i", 0.1342, 0.1307, 0.1613], ["F", "2i", 0.4482, 0.672, 0.8299]], "relaxed_in": "r²SCAN+rVV10", "starting_structure": "a measured one from the Crystallography Open Database"}, "values": {"r²SCAN_gap_without_the_coupling_eV": 2.6, "r²SCAN_gap_with_the_coupling_eV": 2.42, "valence_top_at": "near k = (0.5, 0.46, 0.54)", "conduction_bottom_at": "near k = (0.56, −0.4, 0.13)", "valence_spin_splitting_meV": 0, "valence_spin_splitting_coefficient_α_eV_Å": 0, "conduction_spin_splitting_meV": 0, "conduction_spin_splitting_coefficient_α_eV_Å": 0}, "ground_state": {"method": "r²SCAN+rVV10", "program": "dft", "energy_above_hull_meV_per_atom": 280, "magnetic_order": "none"}, "notes_on_the_results": {"notes": ["Without the coupling, neither edge is a threefold level that lies clear of the other bands, so no split-off energy is given."]}, "run_times": {"this_property": ["r²SCAN single point (25 atoms, 36 k-points): 21 s on 4 vCPUs (Intel Xeon).", "r²SCAN single point (25 atoms, 150 k-points): 25 s on 16 vCPUs (Intel Xeon).", "r²SCAN single point with band energies, 3 runs (25 atoms, 36 k-points): from 9 s (bands at 30 k-points) to 13 s (bands at 124 k-points) on 16 vCPUs (Intel Xeon), summing to 34 s.", "r²SCAN+SOC single point with band energies (25 atoms, 36 k-points, with a search for the band edges over many further k-points): 21 s on 16 vCPUs (Intel Xeon).", "Together these used 23 vCPU-minutes."]}}